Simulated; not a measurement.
{"material": "amorphous B₅₅Si₂₄Y₂₁ oxide", "nominal_atomic_percent": {"B": 20.99, "O": 61.83, "Si": 9.16, "Y": 8.02}, "how_its_cells_were_made": "The learned potential PET-MAD-S 1.6 cooled 6 melts of about 99 atoms (starting temperature 3600 to 4300 K) at 98 to 120 K/ps, with its pressure corrected to DFT's, to 45% of their starting temperature, and then to 300 K in a few ps. VASP, in r²SCAN+rVV10 without spin, then relaxed each glass's atoms and volume at 0 K. Springs kept the hot anions from pairing. So fast a quench leaves more disorder than a real glass has, and the composition may really crystallise or unmix.", "cell": "Number 5 of 6. One cell's values scatter about the glass's.", "atoms_in_the_cell": {"B": 20, "O": 60, "Si": 9, "Y": 8}, "structure": {"method": "A learned potential's quench, last relaxed in r²SCAN+rVV10 by our DFT code.", "cubic_cell_side_angstrom": 10.679, "positions_angstrom": {"B": [[9.31, 7.01, 8.38], [3.38, 3.38, 1.4], [0.53, 0.63, 1.12], [2.03, 7.86, 0.65], [9.51, 6.88, 4.92], [8.83, 10.46, 7.92], [5.45, 7.92, 0.83], [9.44, 7.96, 1.29], [2.23, 6.66, 9.22], [2.38, 1.14, 6.48], [1.29, 2.7, 0.05], [6.43, 0.46, 10.13], [1.52, 9.57, 2.39], [9.41, 3.36, 3.79], [7.01, 9.93, 5.33], [6.52, 5.63, 0.9], [10.59, 3.27, 8.57], [8.86, 4.83, 5.8], [4.38, 1.53, 2.83], [5.31, 1.98, 0.69]], "O": [[9.52, 5.86, 9.04], [1.78, 9.12, 1.12], [10.11, 8.02, 8.01], [8.48, 6.61, 3.98], [3.56, 6.58, 8.95], [3.5, 2.59, 2.67], [9.7, 2.06, 3.66], [6.14, 0.17, 5.87], [1.38, 0.73, 7.33], [5.43, 10.61, 9.38], [9.84, 0.37, 0.92], [7.65, 4.7, 6.37], [9.32, 6.57, 1.39], [4.32, 0.78, 3.95], [5.32, 1.27, 1.86], [4.22, 6.58, 3.43], [4.51, 9.01, 5.13], [3.91, 4.73, 1.55], [3.09, 3.75, 8.59], [9.16, 4.28, 2.81], [5.69, 6.6, 0.37], [2.47, 6.83, 1.37], [1.28, 1.3, 0.25], [6.79, 4.61, 0.08], [7.74, 9.69, 8.24], [0.41, 3.23, 9.84], [9.4, 3.75, 5.15], [7.43, 9.97, 4.06], [10.3, 7.93, 4.81], [1.38, 5.83, 8.61], [7.88, 7.06, 8.01], [4.29, 2.81, 0.38], [5.84, 4.7, 8.02], [3.6, 0.52, 6.44], [0.15, 10.43, 4.94], [6.0, 8.4, 1.93], [9.33, 2.94, 8.23], [6.31, 1.8, 10.45], [6.98, 5.73, 2.21], [3.27, 9.22, 8.4], [7.49, 10.46, 10.67], [1.73, 8.88, 3.53], [1.76, 8.59, 6.22], [4.59, 8.61, 10.67], [2.06, 3.47, 0.83], [9.29, 8.54, 0.03], [2.09, 5.06, 3.42], [9.67, 8.72, 2.34], [9.62, 5.96, 5.91], [2.68, 5.28, 6.41], [5.56, 8.31, 8.08], [1.69, 7.7, 10.0], [9.71, 10.59, 9.05], [5.25, 3.84, 5.45], [0.71, 3.65, 7.47], [7.21, 8.67, 5.94], [5.59, 6.42, 5.96], [9.04, 0.37, 6.78], [2.04, 2.14, 5.59], [0.98, 0.18, 2.36]], "Si": [[7.1, 8.39, 7.55], [0.86, 8.98, 4.94], [4.61, 10.62, 5.33], [3.12, 5.86, 2.51], [5.96, 4.9, 6.4], [8.57, 5.77, 2.57], [2.05, 4.6, 7.74], [9.04, 10.13, 10.48], [4.66, 9.19, 9.17]], "Y": [[3.7, 7.46, 6.67], [10.48, 1.81, 6.08], [9.33, 10.58, 3.3], [7.93, 4.55, 8.84], [3.2, 3.81, 4.76], [5.98, 7.65, 3.93], [1.07, 9.39, 8.24], [4.54, 4.75, 9.78]]}}, "density": {"method": "The volume that VASP's r²SCAN+rVV10 gave after the learned potential's quench.", "known_error": "It was 4% from the measured density (root mean square) in 45 oxide glasses and dense films.", "g_per_cm3": 2.92}, "thermal_conductivity": {"method": "Calculated by the harmonic theory of Allen and Feldman, in r²SCAN+rVV10 without spin, by our plane-wave PAW DFT code. That relaxed the cell's atoms again at its volume, to 0.003 eV/Å, and found its force constants by perturbation theory, at 500 eV and Γ. They were interpolated to 4×4×4 wavevectors, with the long-ranged forces of the Born charges. A mode's diffusivity sums its couplings to the others by the heat flux, and we gave that sum's delta function a Gaussian's standard deviation of 1.7 meV, which is four spacings of the lower half of the modes. The modes have Bose–Einstein statistics, and the structure is frozen at every temperature. Anharmonicity, the long free paths of sound waves, any electrons' heat and a film's interfaces are left out.", "known_error": "It usually reads low, and it failed its check on films. For about 55 bulk oxide glasses at room temperature, it gave a median 0.8 of the measured value, and 0.65 to 1.1 for eight in ten. About a quarter of those were measured as diffusivities, which we multiplied by our own heat capacities. For 19 oxide and nitride films the median was 0.8 too, but that range was 0.5 to 1.6, and it predicted the changes between one laboratory's films no better than assuming none. In–Zn and In–Ga–Zn oxides read 0.45 to 0.75, and no oxide of Hf or Zr could be checked. Other temperatures are nearly unchecked, and the cold values can be much lower still, as Si₃N₄'s was at 100 K.", "at_300_k_w_per_m_k": 0.593, "along_x_y_and_z_at_300_k_w_per_m_k": [0.546, 0.582, 0.65], "by_temperature_w_per_m_k": {"100 K": 0.348, "150 K": 0.444, "200 K": 0.508, "250 K": 0.556, "300 K": 0.593, "400 K": 0.649, "500 K": 0.688, "600 K": 0.716}}, "dielectric_response": {"method": "Perturbation theory in r²SCAN+rVV10 by our DFT code, on a shifted 2×2×2 mesh, with the ions' part from the harmonic modes at Γ. One soft mode can dominate that part in a cell.", "known_error": "These weren't themselves checked against measurements. In 356 oxide cells both constants were a median 2% above those of a method in VASP, whose static constant erred by about 25% against measured oxides. That one was 1.6 to 1.8 times too high for five of nine films with much La or Zr, and only 0.4 to 0.6 of the four highest measured constants, those of Nb₂O₅, SrTa₂O₆, LaLuO₃ and a bismuth borate.", "electronic_dielectric_constant": 2.62, "static_dielectric_constant": 6.66, "mean_born_charges_e": {"B": 2.28, "O": -1.74, "Si": 3.3, "Y": 3.61}}, "run_times": ["r²SCAN+rVV10 relaxation, perturbation theory with a field and Allen–Feldman sums in our DFT code (97 atoms): 371 s on 16 vCPUs (AMD EPYC)."]}